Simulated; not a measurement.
{"formula": "TaOI2", "space_group": "C2/m", "property": "band gap under pressure", "method": {"name": "r²SCAN+rVV10, from cells of slightly less and more volume with the shape and atoms relaxed, at 0 K", "program": "dft", "known_error": "In our tests of r²SCAN on nine mostly stiff crystals without moments, the gap's dE/d ln V was on average 1.0 eV from the measured one and its dE/dP 7 meV per GPa, though a soft crystal's error per GPa can be many times that."}, "notes": ["Its molecules, chains or layers are only weakly bound to one another, so the modulus, and any slope per GPa, is rough.", "The slopes leave out spin–orbit coupling, which can change them.", "The remaining notes are on the crystal's structure and ground state.", "The gap of a halide in r²SCAN+rVV10 is typically 25 to 35% too narrow, by our tests."], "caution": "Some of these results are doubtful; see the notes after them.", "values": {"gap_slope_with_pressure_meV_per_GPa": -14.3, "gap_slope_with_log_volume_eV": 0.37, "least_direct_gap_slope_with_log_volume_eV": 0.04, "hydrostatic_bulk_modulus_GPa": 26.0}, "structure": {"cell": {"a": 15.443, "b": 3.864, "c": 7.461, "beta": 105.29}, "sites": [["Ta", "4i", 0.0004, 0, 0.2945], ["O", "4i", 0.5007, 0, 0.2874], ["I", "4i", 0.1263, 0, 0.0679], ["I", "4i", 0.1547, 0, 0.5863]], "relaxed_in": "r²SCAN+rVV10", "starting_structure": "a measured one from the Crystallography Open Database"}, "ground_state": {"method": "r²SCAN+rVV10", "program": "dft", "energy_above_hull_meV_per_atom": 0, "band_gap_eV": 1.11, "band_gap_with_spin_orbit_eV": 1.07, "magnetic_order": "none"}, "notes_on_the_results": {"notes": ["With 2% less and more volume (steps of 0.02 in ln V), and the shape and atoms relaxed, the pressure changes by +0.59 and −0.45 GPa, which is a bulk modulus of 26.0 GPa. Each 1% of volume changes a by 0.81%, b by 0.06% and c by 0.12%, and the angles too.", "The r²SCAN+rVV10 gap changes by −8 meV when squeezed and by +7 meV when stretched, so dE/d ln V is 0.37 eV and dE/dP is −14.3 meV per GPa.", "The least direct gap changes by −1 meV when squeezed and by 0 meV when stretched, so its dE/d ln V is 0.04 eV and its dE/dP is −1.5 meV per GPa.", "A slope of under 1 eV in the volume is within the method's error, so even its sign is unsure."]}, "run_times": {"this_property": ["r²SCAN+rVV10 relaxation in a fixed cell, 9 runs (8 atoms, 200 k-points): from 8 s (1 step) to 17 s (5 steps) on 16 vCPUs (AMD EPYC), summing to 1.9 min.", "r²SCAN+rVV10 single point with band energies, 3 runs (8 atoms, bands at 51 k-points): from 14 s to 15 s (both of those: 48 k-points) on 4 vCPUs (AMD EPYC), summing to 44 s.", "Together these used 33 vCPU-minutes."]}}